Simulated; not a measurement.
{"formula": "Pd5Cu4Au4", "space_group": "I4/m", "property": "orbital make-up of the electronic states", "method": {"name": "r²SCAN, with Löwdin's projections of the states", "program": "our DFT code", "known_error": "In our tests on 61 crystals, our DFT code and VASP agreed within 0.05 eV on a centre and 1 point on a share nine times in ten, but another choice of orbitals often changes a share by 10 to 60% of itself, and typically moves a centre by 0.1 eV, or by 0.3 for an early metal's d and 0.7 for a metal's p."}, "notes": ["Our DFT code projects the states on free atoms' orbitals, made orthogonal by Löwdin's method, and our own script averages over energy, so counts and shares are approximate.", "A shell's centre is the mean energy of the middle 80% of its filled states, over all its element's atoms, and its marks are the means around their 10% and 90% points. Its count includes its share of the bonds, so a formally empty shell has one too.", "Energies are from the Fermi level, and states are counted down to −12 eV. A shell may have gaps between its marks, so its centre is a mean and needn't be a level. Weight in a distant band can pull a mark far out, and the centre too.", "Densities of states are of both spins, and are converged to about 5%, except beside narrow peaks and in dips. Those at the Fermi level are averaged over about 0.1 eV, so beside a steep edge they take in its tail.", "The rest of the states lies in shells that aren't named, such as most elements' outer s, or in no orbital, as between the atoms. Most metals' empty p shells aren't projected on, so their neighbours' counts and shares take in part of that weight.", "These states are calculated without spin–orbit coupling, which would split Au 5d."], "values": {"filled_shells": {"Pd 4d": {"electrons_per_atom": 9.4, "centre_eV": -2.36, "lower_mark_eV": -4.6, "upper_mark_eV": -0.6}, "Cu 3d": {"electrons_per_atom": 9.8, "centre_eV": -2.12, "lower_mark_eV": -3.9, "upper_mark_eV": -1.0}, "Au 5d": {"electrons_per_atom": 9.7, "centre_eV": -4.31, "lower_mark_eV": -6.0, "upper_mark_eV": -1.8}}, "states_at_the_fermi_level_per_eV_per_atom": 0.38, "mean_states_per_eV_per_atom_in_ranges_from_the_fermi_level": {"−1.5 to 0 eV": 1.55, "−0.3 to 0 eV": 0.59, "0 to 0.3 eV": 0.27, "0 to 1.5 eV": 0.28}, "shares_at_the_fermi_level_percent": {"Pd 4d": 48, "Cu 3d": 13, "Au 5d": 7, "the rest": 32}, "states_at_the_fermi_level_per_eV_per_atom_of_its_element": {"Pd 4d": 0.48, "Cu 3d": 0.16, "Au 5d": 0.088}}, "structure": {"cell": {"a": 9.779, "c": 4.005}, "sites": [["Pd", "2a", 0, 0, 0], ["Pd", "8h", 0.3122, 0.4403, 0], ["Cu", "8h", 0.1401, 0.2275, 0], ["Au", "8h", 0.0938, 0.6203, 0]], "relaxed_in": "r²SCAN", "starting_structure": "a calculated one from the Alexandria database"}, "ground_state": {"method": "r²SCAN", "program": "our DFT code", "energy_above_hull_meV_per_atom": 38, "magnetic_order": "none"}, "notes_on_the_results": {"notes": ["Within 1.5 eV of the Fermi level the density of states, per eV and atom and averaged over about 0.1 eV, is highest (2.40) at the lower end of that range. Within 1.5 eV of the Fermi level it is lowest (0.23) at +0.30 eV."]}, "run_times": {"this_property": ["Our DFT code, r²SCAN single point with density of states (13 atoms, 10×10×10 k-mesh, 18×18×18 k-mesh for the density of states): 2.7 min on 16 vCPUs (Intel Xeon)."]}}